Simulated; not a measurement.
{"formula": "Ca2PtZn6", "space_group": "P-3m1", "property": "plasma frequency and Fermi velocity", "method": {"name": "r²SCAN", "program": "The DFT code and BoltzTraP2 26.3.1", "known_error": "In our tests on 28 metals, its plasma frequencies missed the measured ones by 13% in the median and were mostly too high, most of all in the magnets Fe and FeSn, at 1.7 and 2.6 times the measured."}, "notes": ["BoltzTraP2 interpolated the bands from 394 irreducible k-points. The sums over the Fermi surface are at 300 K, without spin–orbit coupling. The plasma frequency is Drude's, unscreened. All electrons are taken to have one mean free path λ, which isn't calculated. Correlations that make electrons heavier are left out."], "values": {"plasma_frequency_eV": 4.79, "rms_fermi_velocity_1e5_m_per_s": 6.56, "resistivity_times_mean_free_path_1e-16_ohm_m2": 15.1, "lowest_plasma_frequency_eV": 4.54, "highest_plasma_frequency_eV": 4.91, "resistivity_times_mean_free_path_along_best_axis_1e-16_ohm_m2": 14.8, "resistivity_times_mean_free_path_along_worst_axis_1e-16_ohm_m2": 15.8}, "structure": {"cell": {"a": 5.578, "c": 5.973}, "sites": [["Ca", "2d", "1/3", "2/3", 0.1348], ["Pt", "1a", 0, 0, 0], ["Zn", "6i", 0.1747, 0.8253, 0.6645]], "relaxed_in": "r²SCAN", "starting_structure": "a calculated one from the Alexandria database"}, "ground_state": {"method": "r²SCAN", "program": "dft", "energy_above_hull_meV_per_atom": 39, "magnetic_order": "none"}, "notes_on_the_results": {"notes": ["The plasma frequency is 4.91 eV in the ab plane and 4.54 along c, with a root mean square of 4.79. On their own k-mesh, these sums have 0.36 states per eV and atom at the Fermi level.", "The resistivity times λ is 14.8 × 10⁻¹⁶ Ω m² in the ab plane and 15.8 along c, with a harmonic mean of 15.1."]}, "run_times": {"this_property": ["r²SCAN single point with band energies (9 atoms, 336 k-points, bands at 62 k-points): 16 s on 4 vCPUs (AMD EPYC).", "r²SCAN single point with band energies, 4 runs (9 atoms, 336 k-points): from 9 s (bands at 165 k-points) to 11 s (bands at 320 k-points) on 16 vCPUs (AMD EPYC), summing to 41 s.", "BoltzTraP2, band interpolation and Boltzmann transport, 3 runs (9 atoms, 5 bands): from 9 s (62 irreducible k-points) to 10 s (394 irreducible k-points) on 4 vCPUs (AMD EPYC), summing to 29 s.", "Together these used 14 vCPU-minutes."]}}